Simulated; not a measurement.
{"series": "Core levels after a step on amorphous SiO₂ with 4.1 OH per nm²: first a precursor of Si binds at O–H and loses OMe as MeOH; and in this step H₂O replaces the grafted group's OMe with OH, releasing MeOH", "what_changes": "the rest of the precursor", "about": "These values are gathered from the members' own records, and the series may have further members that aren't given here. A pair of members is compared in the methods that have both. The methods disagree on it if two put it in opposite orders, each by more than any stated margin, and it's otherwise too close to tell if one is within that margin. Signs are counted likewise. A percentage is null where the mean size is within the margin. Agreement between methods doesn't show that they're right.", "quantities": [{"quantity": "Si 2p3/2 binding energy from the clean face's vacuum level, in eV", "methods_and_checks": ["Plane-wave PAW DFT in VASP 6.6.1, as the difference of total energies with and without a core hole, corrected on a surface for the hole's periodic images. Each functional takes the same structure, which r²SCAN+rVV10 in our DFT code relaxed, mostly from a learned potential's proposal. Each element's binding energies are tied to one measured line, so the functionals' agreement on their size shows little, and it's their changes between members that test them. The runs have a frozen core, and on our test molecules r²SCAN's 2p shifts of Al, Si, P and S were on average 6 to 7% larger than all-electron PySCF's, by up to 0.6 eV, and some metals' were off by as large a share or more. A small shift whose initial- and final-state parts nearly cancel can be off by a larger one. A member with unlike atoms of an element gives the sort that its note names. Unless the quantity names an element, that atom can be of another element from one member to the next, as the one that binds comes first. Outside metals each face has its own zero, its vacuum level, so a change of binding energy between faces includes that of their potentials, and spectra wouldn't show it as it stands. Members can differ in their site and coverage, and their own records have the known errors."], "members": [{"member": "Si(OMe)₄", "note": "2p3/2 of Si in C2H7O3Si, bonded to 3 O, and to O of the surface; its sort is unchecked against measurements", "r²SCAN": 108.19, "HSE06": 108.24, "PBEsol": 107.98}, {"member": "Si(nPr)(OMe)₃", "note": "2p3/2 of Si in C4H11O2Si, bonded to 2 O and C, and to O of the surface; its sort is unchecked against measurements", "r²SCAN": 107.48, "HSE06": 107.53, "PBEsol": 107.32}, {"member": "SiMe(OMe)₃", "note": "2p3/2 of Si in C2H7O2Si, bonded to 2 O and C, and to O of the surface; its sort is unchecked against measurements", "r²SCAN": 107.83, "HSE06": 107.87, "PBEsol": 107.67}, {"member": "SiPh(OMe)₃", "note": "2p3/2 of Si in C7H9O2Si, bonded to 2 O and C, and to O of the surface; its sort is unchecked against measurements", "r²SCAN": 108.0, "HSE06": 108.06, "PBEsol": 107.84}], "agreement": {"margin": 0.1, "all methods": {"on_each_member's_sign": {"agree": 4, "disagree": 0}, "on_each_pair's_order": {"agree": 6, "disagree": 0}}, "HSE06 against r²SCAN": {"on_each_member's_sign": {"agree": 4, "disagree": 0}, "on_each_pair's_order": {"agree": 6, "disagree": 0}, "mean_difference": 0.05, "mean_absolute_difference_as_percent_of_the_mean_size": 0.0, "mean_absolute_difference_in_changes_between_members_as_percent_of_their_mean_size": 2.6}, "PBEsol against r²SCAN": {"on_each_member's_sign": {"agree": 4, "disagree": 0}, "on_each_pair's_order": {"agree": 6, "disagree": 0}, "mean_difference": -0.172, "mean_absolute_difference_as_percent_of_the_mean_size": 0.2, "mean_absolute_difference_in_changes_between_members_as_percent_of_their_mean_size": 6.5}}}, {"quantity": "O 1s binding energy from the clean face's vacuum level, in eV", "methods_and_checks": ["Plane-wave PAW DFT in VASP 6.6.1, as the difference of total energies with and without a core hole, corrected on a surface for the hole's periodic images. Each functional takes the same structure, which r²SCAN+rVV10 in our DFT code relaxed, mostly from a learned potential's proposal. Each element's binding energies are tied to one measured line, so the functionals' agreement on their size shows little, and it's their changes between members that test them. The runs have a frozen core, and on our test molecules r²SCAN's 2p shifts of Al, Si, P and S were on average 6 to 7% larger than all-electron PySCF's, by up to 0.6 eV, and some metals' were off by as large a share or more. A small shift whose initial- and final-state parts nearly cancel can be off by a larger one. A member with unlike atoms of an element gives the sort that its note names. Unless the quantity names an element, that atom can be of another element from one member to the next, as the one that binds comes first. Outside metals each face has its own zero, its vacuum level, so a change of binding energy between faces includes that of their potentials, and spectra wouldn't show it as it stands. Members can differ in their site and coverage, and their own records have the known errors."], "members": [{"member": "Si(OMe)₄", "note": "1s of O in C2H7O3Si, bonded to C and Si; the mean of 1 at 538.02 and 1 at 538.35 in r²SCAN; its sort is unchecked against measurements", "r²SCAN": 538.19, "HSE06": 538.18, "PBEsol": 538.26}, {"member": "Si(nPr)(OMe)₃", "note": "1s of O in C4H11O2Si, bonded to H and Si; its sort is unchecked against measurements", "r²SCAN": 538.09, "HSE06": 538.06, "PBEsol": 538.03}, {"member": "SiMe(OMe)₃", "note": "1s of O in C2H7O2Si, bonded to C and Si; its sort is unchecked against measurements", "r²SCAN": 538.24, "HSE06": 538.22, "PBEsol": 538.31}, {"member": "SiPh(OMe)₃", "note": "1s of O in C7H9O2Si, bonded to H and Si; its sort is unchecked against measurements", "r²SCAN": 539.1, "HSE06": 539.07, "PBEsol": 539.05}], "agreement": {"margin": 0.1, "all methods": {"on_each_member's_sign": {"agree": 4, "disagree": 0}, "on_each_pair's_order": {"agree": 4, "disagree": 0, "too_close_to_tell": 2}}, "HSE06 against r²SCAN": {"on_each_member's_sign": {"agree": 4, "disagree": 0}, "on_each_pair's_order": {"agree": 4, "disagree": 0, "too_close_to_tell": 2}, "mean_difference": -0.0225, "mean_absolute_difference_as_percent_of_the_mean_size": 0.0, "mean_absolute_difference_in_changes_between_members_as_percent_of_their_mean_size": 2.3}, "PBEsol against r²SCAN": {"on_each_member's_sign": {"agree": 4, "disagree": 0}, "on_each_pair's_order": {"agree": 4, "disagree": 0, "too_close_to_tell": 2}, "mean_difference": 0.0075, "mean_absolute_difference_as_percent_of_the_mean_size": 0.0, "mean_absolute_difference_in_changes_between_members_as_percent_of_their_mean_size": 16.6}}}, {"quantity": "C 1s binding energy from the clean face's vacuum level, in eV", "methods_and_checks": ["Plane-wave PAW DFT in VASP 6.6.1, as the difference of total energies with and without a core hole, corrected on a surface for the hole's periodic images. Each functional takes the same structure, which r²SCAN+rVV10 in our DFT code relaxed, mostly from a learned potential's proposal. Each element's binding energies are tied to one measured line, so the functionals' agreement on their size shows little, and it's their changes between members that test them. The runs have a frozen core, and on our test molecules r²SCAN's 2p shifts of Al, Si, P and S were on average 6 to 7% larger than all-electron PySCF's, by up to 0.6 eV, and some metals' were off by as large a share or more. A small shift whose initial- and final-state parts nearly cancel can be off by a larger one. A member with unlike atoms of an element gives the sort that its note names. Unless the quantity names an element, that atom can be of another element from one member to the next, as the one that binds comes first. Outside metals each face has its own zero, its vacuum level, so a change of binding energy between faces includes that of their potentials, and spectra wouldn't show it as it stands. Members can differ in their site and coverage, and their own records have the known errors."], "members": [{"member": "Si(OMe)₄", "note": "1s of C in C2H7O3Si, bonded to 3 H and O; its sort is unchecked against measurements", "r²SCAN": 292.16, "HSE06": 292.2, "PBEsol": 292.08}, {"member": "Si(nPr)(OMe)₃", "note": "1s of C in C4H11O2Si, bonded to 2 H, C and Si; its sort is unchecked against measurements", "r²SCAN": 289.63, "HSE06": 289.69, "PBEsol": 289.71}, {"member": "SiMe(OMe)₃", "note": "1s of C in C2H7O2Si, bonded to 3 H and O; its sort is unchecked against measurements", "r²SCAN": 292.27, "HSE06": 292.3, "PBEsol": 292.16}, {"member": "SiPh(OMe)₃", "note": "1s of C in C7H9O2Si, bonded to 2 C and Si; its sort is unchecked against measurements", "r²SCAN": 289.59, "HSE06": 289.67, "PBEsol": 289.71}], "agreement": {"margin": 0.1, "all methods": {"on_each_member's_sign": {"agree": 4, "disagree": 0}, "on_each_pair's_order": {"agree": 4, "disagree": 0, "too_close_to_tell": 2}}, "HSE06 against r²SCAN": {"on_each_member's_sign": {"agree": 4, "disagree": 0}, "on_each_pair's_order": {"agree": 4, "disagree": 0, "too_close_to_tell": 2}, "mean_difference": 0.0525, "mean_absolute_difference_as_percent_of_the_mean_size": 0.0, "mean_absolute_difference_in_changes_between_members_as_percent_of_their_mean_size": 1.6}, "PBEsol against r²SCAN": {"on_each_member's_sign": {"agree": 4, "disagree": 0}, "on_each_pair's_order": {"agree": 4, "disagree": 0, "too_close_to_tell": 2}, "mean_difference": 0.0025, "mean_absolute_difference_as_percent_of_the_mean_size": 0.0, "mean_absolute_difference_in_changes_between_members_as_percent_of_their_mean_size": 8.0}}}, {"quantity": "shift from the substrate's own line, of a surface atom that the species has changed, in eV", "methods_and_checks": ["Plane-wave PAW DFT in VASP 6.6.1, as the difference of total energies with and without a core hole, corrected on a surface for the hole's periodic images. Each functional takes the same structure, which r²SCAN+rVV10 in our DFT code relaxed, mostly from a learned potential's proposal. Each element's binding energies are tied to one measured line, so the functionals' agreement on their size shows little, and it's their changes between members that test them. The runs have a frozen core, and on our test molecules r²SCAN's 2p shifts of Al, Si, P and S were on average 6 to 7% larger than all-electron PySCF's, by up to 0.6 eV, and some metals' were off by as large a share or more. A small shift whose initial- and final-state parts nearly cancel can be off by a larger one. A member with unlike atoms of an element gives the sort that its note names. Unless the quantity names an element, that atom can be of another element from one member to the next, as the one that binds comes first. Outside metals each face has its own zero, its vacuum level, so a change of binding energy between faces includes that of their potentials, and spectra wouldn't show it as it stands. Members can differ in their site and coverage, and their own records have the known errors."], "members": [{"member": "Si(OMe)₄", "note": "1s of surface O bonded to Si, and to Si of the species; its sort is unchecked against measurements", "r²SCAN": -0.18, "HSE06": -0.16, "PBEsol": -0.15}, {"member": "Si(nPr)(OMe)₃", "note": "1s of surface O bonded to Si, and to Si of the species; its sort is unchecked against measurements", "r²SCAN": -0.45, "HSE06": -0.44, "PBEsol": -0.42}, {"member": "SiMe(OMe)₃", "note": "1s of surface O bonded to Si, and to Si of the species; its sort is unchecked against measurements", "r²SCAN": -0.25, "HSE06": -0.24, "PBEsol": -0.22}, {"member": "SiPh(OMe)₃", "note": "1s of surface O bonded to Si, and to Si of the species; its sort is unchecked against measurements", "r²SCAN": 0.13, "HSE06": 0.13, "PBEsol": 0.17}], "agreement": {"margin": 0.1, "all methods": {"on_each_member's_sign": {"agree": 4, "disagree": 0}, "on_each_pair's_order": {"agree": 5, "disagree": 0, "too_close_to_tell": 1}}, "HSE06 against r²SCAN": {"on_each_member's_sign": {"agree": 4, "disagree": 0}, "on_each_pair's_order": {"agree": 5, "disagree": 0, "too_close_to_tell": 1}, "mean_difference": 0.01, "mean_absolute_difference_as_percent_of_the_mean_size": 4.0, "mean_absolute_difference_in_changes_between_members_as_percent_of_their_mean_size": 3.3}, "PBEsol against r²SCAN": {"on_each_member's_sign": {"agree": 4, "disagree": 0}, "on_each_pair's_order": {"agree": 5, "disagree": 0, "too_close_to_tell": 1}, "mean_difference": 0.0325, "mean_absolute_difference_as_percent_of_the_mean_size": 12.9, "mean_absolute_difference_in_changes_between_members_as_percent_of_their_mean_size": 1.7}}}]}